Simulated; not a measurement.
{"formula": "C13H8N4S4", "space_group": "C2/c", "property": "refractive index and optical absorption", "method": {"name": "r²SCAN+rVV10 by independent particles, moved to HSE06's gap, without excitons, local fields, phonons or spin–orbit coupling", "program": "dft", "known_error": "In our tests on three crystals of molecules or rare-gas atoms the refractive index was 6 to 9% too high, partly because their relaxed cells are denser than the measured ones."}, "notes": ["Local fields, which are strong in a molecule or a molecular ion, would lower the index most along its bonds, and can halve the birefringence.", "The onsets rest on HSE06's gap, which is too narrow in such crystals, and leave out excitons, which lower a real edge and so take back much of that error, or reverse it. In our two tests, that gap lay 0.3 and 0.4 eV above the measured edge of absorption.", "Coordinates of k are in the reciprocal axes of the conventional cell.", "The remaining notes are on the crystal's structure and ground state.", "In a crystal of molecules, the gap in r²SCAN+rVV10 was typically 35 to 45% narrower than by G₀W₀ in our tests."], "values": {"refractive_index_at_long_wavelengths": 1.95, "electronic_permittivity": 3.79, "refractive_index_at_589_nm": 2.05, "refractive_index_at_589_nm_by_polarisation": {"along b": 1.67, "at 41° from c": 2.13, "at 47° from a": 2.28}, "birefringence_at_long_wavelengths": 0.466, "birefringence_at_589_nm": 0.61, "abbe_number": 11, "onset_of_direct_absorption_at_1_per_μm_eV": 3.23, "onset_above_band_gap_eV": 0.03, "onset_of_direct_absorption_at_10_per_μm_eV": 3.34, "direct_absorption_at_589_nm_per_μm": 0, "efficiency_of_an_ideal_solar_cell_0.5_μm_thick_by_direct_absorption_percent": 2.6}, "structure": {"cell": {"a": 12.501, "b": 6.911, "c": 16.263, "beta": 95.56}, "sites": [["C", "4e", 0, 0.0947, 0.25], ["C", "8f", 0.0039, 0.039, 0.8256], ["C", "8f", 0.0989, 0.227, 0.2541], ["C", "8f", 0.1082, 0.4515, 0.5711], ["C", "8f", 0.2002, 0.0674, 0.3924], ["C", "8f", 0.2138, 0.4642, 0.5481], ["C", "8f", 0.2322, 0.4767, 0.9676], ["H", "8f", 0.0457, 0.174, 0.8153], ["H", "8f", 0.0771, 0.0754, 0.6596], ["H", "8f", 0.09, 0.3511, 0.2946], ["H", "8f", 0.1121, 0.2792, 0.1927], ["N", "8f", 0.0242, 0.4441, 0.5956], ["N", "8f", 0.248, 0.071, 0.0977], ["S", "8f", 0.0707, 0.0605, 0.4203], ["S", "8f", 0.2236, 0.1081, 0.2912]], "relaxed_in": "r²SCAN+rVV10", "starting_structure": "a measured one from the Crystallography Open Database"}, "ground_state": {"method": "r²SCAN+rVV10", "program": "dft", "energy_above_hull_meV_per_atom": 343, "magnetic_order": "none"}, "notes_on_the_results": {"notes": ["Every transition is moved up by 0.72 eV, which makes the least direct gap 3.23 eV, as in HSE06. The band gap in HSE06 is 3.20 eV, and without phonons nothing is absorbed between the two.", "The transition across r²SCAN+rVV10's least direct gap, at a point near k = (0, 0.13, 0), is weak: its Kane energy 2|p|²/m is 0.83 eV, as a mean over polarisations. The first transition at that point whose mean Kane energy is 1 eV or more lies 0.52 eV higher.", "Some polarisation reaches 1 per μm at 3.23 eV, and at 3.47 eV all of them do, a spread of 0.24 eV. The first polarisation lies at 45° from a and the last at 36° from a, 81° apart.", "Up to 10 eV, the mean ε₂, smoothed by 0.1 eV, has peaks of 4.9 at 3.7 eV, 3.1 at 6.5 eV, 3.7 at 7.7 eV and 4.0 at 8.6 eV.", "Sunlight (AM1.5G) offers 1.1 mA/cm² above the band gap of 3.20 eV, of which a film 500 nm thick on a mirror, with no reflection at its front, absorbs 1.0. With only the radiative loss of a perfect absorber with that gap, a film's efficiency would be 2.6%.", "The remaining notes are on the crystal's structure and ground state.", "Its volume ends 6% smaller than in the measured structure from which it began. The calculation leaves out thermal and zero-point expansion."]}, "run_times": {"this_property": ["HSE06 single point with band energies (58 atoms, 15 k-points, bands at 7 k-points): 53 s on 32 vCPUs (Intel Xeon).", "r²SCAN+rVV10 single point with independent-particle optics (58 atoms, 30 k-points, 261 bands, k·p interpolation between the k-points): 71 s on 16 vCPUs (Intel Xeon).", "r²SCAN+rVV10 single point with independent-particle optics (58 atoms, 30 k-points, 1 k-point for the optics, 86 empty bands): 56 s on 16 vCPUs (Intel Xeon).", "Together these used 62 vCPU-minutes."]}}